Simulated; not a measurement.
{"series": "On the fivefold site of the (01-12) face of a trifluoride of corner-sharing octahedra, Al(C₂H₅)₃ hands one C₂H₅ to a metal atom, and leaves with one of the surface's halogen atoms", "what_changes": "the compound", "about": "These values are gathered from the members' own records, and the series may have further members that aren't given here. A pair of members is compared in the methods that have both. The methods disagree on it if two put it in opposite orders, each by more than any stated margin, and it's otherwise too close to tell if one is within that margin. Signs are counted likewise. A percentage is null where the mean size is within the margin. Agreement between methods doesn't show that they're right.", "quantities": [{"quantity": "the barrier from the lowest earlier minimum on the surface to the saddle, in eV", "methods_and_checks": ["A model of a step in thermal atomic layer etching. Materials and reagents are varied systematically, so this pair needn't be a known or workable etch. A star marks what is bound to the surface. Each gas is the one written molecule, though some would condense or form dimers, as those of Al and Ga do strongly. Plane-wave PAW DFT on slabs in the DFT code, with no zero-point terms. A learned potential proposed the structures, r²SCAN+rVV10 converged them, and any other method is a single point on those. This sort missed our check against the temperatures at which chlorosilanes begin to exchange Cl for F on fluoride powders, which tests only an order. Over 14 cases, the path's highest point over the free reagent in r²SCAN+rVV10 put 16 of 22 like pairs (73%) in the measured order, where the mark was 75% and chance gives 50%. No other reagent or sort of surface was tested. Si(CH₃)₄, which doesn't react, lay above SiCl₄ on 5 of the 5 fluorides that have both values, where the mark was 5 of 6. No single step's measured barrier was found. RPBE has no dispersion term, so can put a state that dispersion binds, as it does a large adsorbed molecule, far too high. The methods' agreement is therefore also counted without it. A search with twice the effort and another seed led DFT to a highest saddle or a product over 0.1 eV lower in 8 of 28 repeated cases (by up to 1.19 eV), and to another sort of outcome in 3. On bare oxides alone, it found a lower one in 4 of 7. "], "members": [{"member": "AlF₃", "note": "F* + Al(C₂H₅)₃ → C₂H₅* + AlF(C₂H₅)₂. Al goes to a bridging F of the same Al atom. The path's last stretch only trades one F for another, and may not be needed. In r²SCAN+rVV10 this path's own products lie 2.4 eV above the saddle. No path was converged up to one of its minima, so a higher saddle may lie there. Its own record lists a doubt.", "r²SCAN+rVV10": 0.86, "HSE06-D3(BJ)": 0.94, "rev-vdW-DF2": 0.79, "RPBE": 0.96, "ωB97M-V": 0.8}, {"member": "GaF₃", "note": "F* + Al(C₂H₅)₃ → C₂H₅* + AlF(C₂H₅)₂. Al goes to a bridging F of the same Ga atom. In r²SCAN+rVV10 this path's own products lie 1.8 eV above the saddle. Its own record lists a doubt.", "r²SCAN+rVV10": 0.38, "HSE06-D3(BJ)": 0.55, "rev-vdW-DF2": 0.51, "RPBE": 0.99, "ωB97M-V": 0.51}], "agreement": {"margin": 0.03, "all methods but RPBE": {"on_each_member's_sign": {"agree": 2, "disagree": 0}, "on_each_pair's_order": {"agree": 1, "disagree": 0}}, "all methods": {"on_each_member's_sign": {"agree": 2, "disagree": 0}, "on_each_pair's_order": {"agree": 0, "disagree": 0, "too_close_to_tell": 1}}, "HSE06-D3(BJ) against r²SCAN+rVV10": {"on_each_member's_sign": {"agree": 2, "disagree": 0}, "on_each_pair's_order": {"agree": 1, "disagree": 0}, "mean_difference": 0.125, "mean_absolute_difference_as_percent_of_the_mean_size": 20.2, "mean_absolute_difference_in_changes_between_members_as_percent_of_their_mean_size": 18.8}, "rev-vdW-DF2 against r²SCAN+rVV10": {"on_each_member's_sign": {"agree": 2, "disagree": 0}, "on_each_pair's_order": {"agree": 1, "disagree": 0}, "mean_difference": 0.03, "mean_absolute_difference_as_percent_of_the_mean_size": 16.1, "mean_absolute_difference_in_changes_between_members_as_percent_of_their_mean_size": 41.7}, "ωB97M-V against r²SCAN+rVV10": {"on_each_member's_sign": {"agree": 2, "disagree": 0}, "on_each_pair's_order": {"agree": 1, "disagree": 0}, "mean_difference": 0.035, "mean_absolute_difference_as_percent_of_the_mean_size": 15.3, "mean_absolute_difference_in_changes_between_members_as_percent_of_their_mean_size": 39.6}, "RPBE against r²SCAN+rVV10": {"on_each_member's_sign": {"agree": 2, "disagree": 0}, "on_each_pair's_order": {"agree": 0, "disagree": 0, "too_close_to_tell": 1}, "mean_difference": 0.355, "mean_absolute_difference_as_percent_of_the_mean_size": 57.3, "mean_absolute_difference_in_changes_between_members_as_percent_of_their_mean_size": 106.2}}}, {"quantity": "the saddle's energy from the gas, in eV", "methods_and_checks": ["A model of a step in thermal atomic layer etching. Materials and reagents are varied systematically, so this pair needn't be a known or workable etch. A star marks what is bound to the surface. Each gas is the one written molecule, though some would condense or form dimers, as those of Al and Ga do strongly. Plane-wave PAW DFT on slabs in the DFT code, with no zero-point terms. A learned potential proposed the structures, r²SCAN+rVV10 converged them, and any other method is a single point on those. This sort missed our check against the temperatures at which chlorosilanes begin to exchange Cl for F on fluoride powders, which tests only an order. Over 14 cases, the path's highest point over the free reagent in r²SCAN+rVV10 put 16 of 22 like pairs (73%) in the measured order, where the mark was 75% and chance gives 50%. No other reagent or sort of surface was tested. Si(CH₃)₄, which doesn't react, lay above SiCl₄ on 5 of the 5 fluorides that have both values, where the mark was 5 of 6. No single step's measured barrier was found. RPBE has no dispersion term, so can put a state that dispersion binds, as it does a large adsorbed molecule, far too high. The methods' agreement is therefore also counted without it. A search with twice the effort and another seed led DFT to a highest saddle or a product over 0.1 eV lower in 8 of 28 repeated cases (by up to 1.19 eV), and to another sort of outcome in 3. On bare oxides alone, it found a lower one in 4 of 7. "], "members": [{"member": "AlF₃", "note": "F* + Al(C₂H₅)₃ → C₂H₅* + AlF(C₂H₅)₂. Al goes to a bridging F of the same Al atom. The path's last stretch only trades one F for another, and may not be needed. In r²SCAN+rVV10 this path's own products lie 2.4 eV above the saddle. No path was converged up to one of its minima, so a higher saddle may lie there. Its own record lists a doubt.", "r²SCAN+rVV10": -1.46, "HSE06-D3(BJ)": -1.2, "rev-vdW-DF2": -1.11, "RPBE": 0.61, "ωB97M-V": -1.42}, {"member": "GaF₃", "note": "F* + Al(C₂H₅)₃ → C₂H₅* + AlF(C₂H₅)₂. Al goes to a bridging F of the same Ga atom. In r²SCAN+rVV10 this path's own products lie 1.8 eV above the saddle. Its own record lists a doubt.", "r²SCAN+rVV10": -2.44, "HSE06-D3(BJ)": -2.1, "rev-vdW-DF2": -2.01, "RPBE": -0.16, "ωB97M-V": -2.25}], "agreement": {"margin": 0.03, "all methods but RPBE": {"on_each_member's_sign": {"agree": 2, "disagree": 0}, "on_each_pair's_order": {"agree": 1, "disagree": 0}}, "all methods": {"on_each_member's_sign": {"agree": 1, "disagree": 1}, "on_each_pair's_order": {"agree": 1, "disagree": 0}}, "HSE06-D3(BJ) against r²SCAN+rVV10": {"on_each_member's_sign": {"agree": 2, "disagree": 0}, "on_each_pair's_order": {"agree": 1, "disagree": 0}, "mean_difference": 0.3, "mean_absolute_difference_as_percent_of_the_mean_size": 15.4, "mean_absolute_difference_in_changes_between_members_as_percent_of_their_mean_size": 8.2}, "rev-vdW-DF2 against r²SCAN+rVV10": {"on_each_member's_sign": {"agree": 2, "disagree": 0}, "on_each_pair's_order": {"agree": 1, "disagree": 0}, "mean_difference": 0.39, "mean_absolute_difference_as_percent_of_the_mean_size": 20.0, "mean_absolute_difference_in_changes_between_members_as_percent_of_their_mean_size": 8.2}, "ωB97M-V against r²SCAN+rVV10": {"on_each_member's_sign": {"agree": 2, "disagree": 0}, "on_each_pair's_order": {"agree": 1, "disagree": 0}, "mean_difference": 0.115, "mean_absolute_difference_as_percent_of_the_mean_size": 5.9, "mean_absolute_difference_in_changes_between_members_as_percent_of_their_mean_size": 15.3}, "RPBE against r²SCAN+rVV10": {"on_each_member's_sign": {"agree": 1, "disagree": 1}, "on_each_pair's_order": {"agree": 1, "disagree": 0}, "mean_difference": 2.17, "mean_absolute_difference_as_percent_of_the_mean_size": 111.5, "mean_absolute_difference_in_changes_between_members_as_percent_of_their_mean_size": 21.4}}}, {"quantity": "the adsorption energy, in eV", "methods_and_checks": ["A model of a step in thermal atomic layer etching. Materials and reagents are varied systematically, so this pair needn't be a known or workable etch. A star marks what is bound to the surface. Each gas is the one written molecule, though some would condense or form dimers, as those of Al and Ga do strongly. Plane-wave PAW DFT on slabs in the DFT code, with no zero-point terms. A learned potential proposed the structures, r²SCAN+rVV10 converged them, and any other method is a single point on those. This sort missed our check against the temperatures at which chlorosilanes begin to exchange Cl for F on fluoride powders, which tests only an order. Over 14 cases, the path's highest point over the free reagent in r²SCAN+rVV10 put 16 of 22 like pairs (73%) in the measured order, where the mark was 75% and chance gives 50%. No other reagent or sort of surface was tested. Si(CH₃)₄, which doesn't react, lay above SiCl₄ on 5 of the 5 fluorides that have both values, where the mark was 5 of 6. No single step's measured barrier was found. RPBE has no dispersion term, so can put a state that dispersion binds, as it does a large adsorbed molecule, far too high. The methods' agreement is therefore also counted without it. A search with twice the effort and another seed led DFT to a highest saddle or a product over 0.1 eV lower in 8 of 28 repeated cases (by up to 1.19 eV), and to another sort of outcome in 3. On bare oxides alone, it found a lower one in 4 of 7. "], "members": [{"member": "AlF₃", "note": "F* + Al(C₂H₅)₃ → C₂H₅* + AlF(C₂H₅)₂. The gas is bound as an adduct, by its Al to the surface's F. Its own record lists a doubt.", "r²SCAN+rVV10": -2.32, "HSE06-D3(BJ)": -2.14, "rev-vdW-DF2": -1.91, "RPBE": -0.35, "ωB97M-V": -2.23}, {"member": "GaF₃", "note": "F* + Al(C₂H₅)₃ → C₂H₅* + AlF(C₂H₅)₂. The gas is bound as an adduct, by its Al to the surface's F. A ligand has all but passed to the surface. Its own record lists a doubt.", "r²SCAN+rVV10": -2.83, "HSE06-D3(BJ)": -2.65, "rev-vdW-DF2": -2.51, "RPBE": -1.15, "ωB97M-V": -2.77}], "agreement": {"margin": 0.03, "all methods but RPBE": {"on_each_member's_sign": {"agree": 2, "disagree": 0}, "on_each_pair's_order": {"agree": 1, "disagree": 0}}, "all methods": {"on_each_member's_sign": {"agree": 2, "disagree": 0}, "on_each_pair's_order": {"agree": 1, "disagree": 0}}, "HSE06-D3(BJ) against r²SCAN+rVV10": {"on_each_member's_sign": {"agree": 2, "disagree": 0}, "on_each_pair's_order": {"agree": 1, "disagree": 0}, "mean_difference": 0.18, "mean_absolute_difference_as_percent_of_the_mean_size": 7.0, "mean_absolute_difference_in_changes_between_members_as_percent_of_their_mean_size": 0.0}, "rev-vdW-DF2 against r²SCAN+rVV10": {"on_each_member's_sign": {"agree": 2, "disagree": 0}, "on_each_pair's_order": {"agree": 1, "disagree": 0}, "mean_difference": 0.365, "mean_absolute_difference_as_percent_of_the_mean_size": 14.2, "mean_absolute_difference_in_changes_between_members_as_percent_of_their_mean_size": 17.6}, "ωB97M-V against r²SCAN+rVV10": {"on_each_member's_sign": {"agree": 2, "disagree": 0}, "on_each_pair's_order": {"agree": 1, "disagree": 0}, "mean_difference": 0.075, "mean_absolute_difference_as_percent_of_the_mean_size": 2.9, "mean_absolute_difference_in_changes_between_members_as_percent_of_their_mean_size": 5.9}, "RPBE against r²SCAN+rVV10": {"on_each_member's_sign": {"agree": 2, "disagree": 0}, "on_each_pair's_order": {"agree": 1, "disagree": 0}, "mean_difference": 1.82, "mean_absolute_difference_as_percent_of_the_mean_size": 70.9, "mean_absolute_difference_in_changes_between_members_as_percent_of_their_mean_size": 56.9}}}, {"quantity": "the reaction energy, in eV", "methods_and_checks": ["A model of a step in thermal atomic layer etching. Materials and reagents are varied systematically, so this pair needn't be a known or workable etch. A star marks what is bound to the surface. Each gas is the one written molecule, though some would condense or form dimers, as those of Al and Ga do strongly. Plane-wave PAW DFT on slabs in the DFT code, with no zero-point terms. A learned potential proposed the structures, r²SCAN+rVV10 converged them, and any other method is a single point on those. This sort missed our check against the temperatures at which chlorosilanes begin to exchange Cl for F on fluoride powders, which tests only an order. Over 14 cases, the path's highest point over the free reagent in r²SCAN+rVV10 put 16 of 22 like pairs (73%) in the measured order, where the mark was 75% and chance gives 50%. No other reagent or sort of surface was tested. Si(CH₃)₄, which doesn't react, lay above SiCl₄ on 5 of the 5 fluorides that have both values, where the mark was 5 of 6. No single step's measured barrier was found. RPBE has no dispersion term, so can put a state that dispersion binds, as it does a large adsorbed molecule, far too high. The methods' agreement is therefore also counted without it. A search with twice the effort and another seed led DFT to a highest saddle or a product over 0.1 eV lower in 8 of 28 repeated cases (by up to 1.19 eV), and to another sort of outcome in 3. On bare oxides alone, it found a lower one in 4 of 7. "], "members": [{"member": "AlF₃", "note": "F* + Al(C₂H₅)₃ → C₂H₅* + AlF(C₂H₅)₂. The surface after is in the lowest form that was found with the ligand on that atom, and not the path's own. Its own record lists a doubt.", "r²SCAN+rVV10": 0.36, "rev-vdW-DF2": 0.34, "RPBE": 0.73, "ωB97M-V": 0.36}, {"member": "GaF₃", "note": "F* + Al(C₂H₅)₃ → C₂H₅* + AlF(C₂H₅)₂. The surface after is in the lowest form that was found with the ligand on that atom, and not the path's own. Its own record lists a doubt.", "r²SCAN+rVV10": -0.85, "rev-vdW-DF2": -0.9, "HSE06-D3(BJ)": -0.75, "ωB97M-V": -0.83}]}]}